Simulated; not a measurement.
{"formula": "Rh3H8", "space_group": "Pm-3m", "property": "optical response and colour of a metal", "method": {"name": "r²SCAN", "program": "dft", "known_error": "In our tests on 21 metals, its reflectance near 633 nm missed the measured one by 4 percentage points in the median, but by 19 to 28 in copper, TiN and AuAl₂, and in an earlier test by 38 in VN."}, "notes": ["The spectrum is that of independent particles, without local fields or spin–orbit coupling. The free electrons' damping isn't calculated, but taken as 0.1 eV. The transitions between bands are smeared by 0.1 eV, and their lifetimes, which would smooth peaks and dips, are left out.", "A reflectance is a flat surface's at normal incidence, and the colour is that of its mirror reflection in daylight. They and ε are means over polarisations. The film is free-standing and has that mean ε, and the sunlight is AM1.5G. The sphere is far smaller than the wavelength, and a value for a range is a mean over photon energy. The dip is the lowest clear local minimum from 390 to 750 nm, and its place is only rough.", "The lowest plasmon is taken as the first energy at which ε₁ rises through zero with an ε₂ under 2, or under 5 if that zero is sharp. The strongest peak of energy loss can lie far higher. Over 8 eV ε₁ often grazes zero, so the plasmon can be many eV wide, and another zero could have counted. Its energy hasn't been tested against measurement."], "caution": "The crystal's structure or ground state is in some doubt; see the notes after the results.", "values": {"unscreened_plasma_energy_of_free_electrons_eV": 3.85, "lowest_plasmon_eV": 21.23, "interband_onset_eV": null, "reflectance_percent": {"450 nm": 42, "550 nm": 51, "633 nm": 57, "650 nm": 62}, "permittivity_at_633_nm": {"ε1": -5.7, "ε2": 11}, "dip_in_reflectance": {"wavelength_nm": 460, "reflectance_percent": 40}, "interband_ε2": {"0.5 eV": 22, "0.75 eV": 11, "1 eV": 23, "1.25 eV": 28, "1.5 eV": 24, "2 eV": 11, "3 eV": 5.3, "5 eV": 6.2}, "plasmonic_quality_−ε1/ε2_at_633_nm": 0.49, "colour_CIELAB": {"L*": 76, "a*": 0, "b*": 7, "C*": 7}, "sunlight_absorbed_by_an_opaque_piece_percent": 46, "daylight_through_a_10_nm_film_percent": 36, "absorption_of_a_small_sphere_in_water_um2_per_um3": {"400 to 700 nm": 28, "700 to 1350 nm": 5.4}, "mean_interband_ε2_from_800_to_2500_nm": 21}, "structure": {"cell": {"a": 4.198}, "sites": [["Rh", "3c", 0, 0.5, 0.5], ["H", "8g", 0.2514, 0.2514, 0.2514]], "relaxed_in": "r²SCAN", "starting_structure": "a calculated one, made by putting other elements into a structure from the Materials Project or the Crystallography Open Database and relaxing it with the learned potential PET-OMat"}, "ground_state": {"method": "r²SCAN", "program": "dft", "energy_above_hull_meV_per_atom": 8, "magnetic_order": "none"}, "notes_on_the_results": {"notes": ["The mean ε₁ first rises through zero at 0.76 eV, but with an ε₂ of 14 that is too damped to count as a plasmon. The lowest zero that is sharp, or has little loss, is the plasmon at 21.23 eV.", "Up to 8 eV, the mean ε₂ of the transitions between bands has local peaks of 28 at 1.3 eV, 6.1 at 5.0 eV and 7.7 at 6.7 eV. It is already over 1 at 0.3 eV, the lowest energy that is looked at, so no onset is given. A clear window, in which it stays under 1 just above the plasmon, is looked for only where the plasmon lies under 5 eV.", "Between 0.5 and 5 eV, a small sphere of it in water absorbs with its most prominent peak at 3.04 eV, where its cross-section for each volume is 59 μm² per μm³ and ε is −1.8 + 5.0i. The sphere's plasmon needs ε₁ near −3.5 and a small ε₂.", "The remaining notes are on the crystal's structure and ground state.", "The crystal lies 8 meV per atom above another structure of this formula, one from our own calculations in space group I4/mmm."]}, "run_times": {"this_property": ["r²SCAN single point with independent-particle optics (11 atoms, 864 k-points, 76 bands, k·p interpolation between the k-points): 34 s on 4 vCPUs (Intel Xeon)."]}}